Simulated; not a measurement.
{"reaction": "GeCl3(NMe2) → GeCl2(NMe2) + Cl", "what": "Loss of Cl from trichloro(dimethylamino)germane as a radical, in the gas", "ligands": {"NMe2": "dimethylamido"}, "about": "Each species is calculated as one uncharged molecule in vacuum, in its lowest form found, whatever its form in a real solid, liquid or vapour. Molecules are chosen to fill series, and some have never been made.", "series": ["Loss of Cl from MCl3(NMe2) as a radical, in the gas", "Loss of X from Ge(NMe2)X3 as a radical, in the gas", "Loss of Cl from GeCl3Z as a radical, in the gas", "Loss of Cl from GeClₙ(NMe2)₄₋ₙ as a radical, in the gas"], "method": {"program": "The DFT code, in Gaussian basis sets, with all electrons and scalar relativity (X2C).", "structures": "Shapes, conformers and spins were searched with the learned potential OrbMol-v2. The lowest few of each spin were then relaxed in PBE0-D3(BJ), which also gave the harmonic vibrations. That used x2c-TZVPPall on C and H, and the energies' basis on other atoms.", "energies": "Single points on those structures, each with a search for lower electronic states, in x2c-TZVPPall (quadruple zeta from K on) with added diffuse functions, and with no counterpoise correction. Open shells are unrestricted, and so is a singlet where that lowers it. Each species has the spin that is lowest in ωB97M-V, which is the main method. ωB97M(2) is a double hybrid.", "CCSD(T)": "On restricted Hartree–Fock orbitals, in x2c-TZVPPall, plus MP2's change on going to x2c-QZVPPall with added diffuse functions. Hf to Hg instead have cc-pwCVTZ-PP and cc-pwCVQZ-PP, with core potentials. The valence is correlated, with any shells just under it, and the rest is frozen. It isn't extrapolated to a complete basis.", "thermal_terms": "An ideal gas at 1 bar, of rigid rotors with PBE0-D3(BJ)'s unscaled harmonic vibrations. The entropy of modes under about 100 cm⁻¹ is damped by Grimme's formula. Only one conformer counts, so entropies and free energies of floppy molecules are rough. All the methods share these terms, and the spin–orbit shift.", "charges_and_bond_orders": "Intrinsic charges and spin populations come from the DFT code's own form of intrinsic atomic orbitals, and bond orders are Wiberg–Mayer indices in similar orbitals.", "spin_orbit_coupling": "Only degenerate radicals' first-order lowering is counted, from their PBE0 orbitals, or for a free atom from the DFT code's built-in PBE atom."}, "check_against_measurements": "On 36 measured main-group bond enthalpies (nearly all to H, halogens or alkyls, and none of them to Ga or In), ωB97M-V is off by a mean of 10 kJ/mol (3.1%), and passes the marks that were set beforehand. Its changes between like molecules are 18% off, and 40 of the 40 clear ones have the right sign. The other methods' mean errors are PBE0-D3(BJ) 4.7% on 39, r²SCAN-D4 5.4% on 39, ωB97M(2) 3.3%, CCSD(T) 3.3% on 38. Cases that the two ωB97M functionals were probably fitted to don't count for those.", "check_of_the_search": "Of 139 random reactions that were searched again, with 2.5 times the effort and other random starts, 0 of 263 species and 2 of 32 saddles came out over 4 kJ/mol lower. The largest fall in a barrier was 41 kJ/mol (13%). The reaction enthalpies moved by a mean of 0.1 kJ/mol (0.04%). That leaves out 1 whose repeat hadn't ended.", "products_less_reactants": {"enthalpy_at_298_K_kJ_per_mol": {"ωB97M-V": 368.8, "PBE0-D3(BJ)": 358.7, "r²SCAN-D4": 350.2, "ωB97M(2)": 375.1, "CCSD(T)": 372.4}, "agreement": "The 5 values agree on its sign. They span 25 kJ/mol, or 7% of ωB97M-V's.", "its_parts_kJ_per_mol": {"ωB97M-V electronic energy": 376.5, "spin–orbit shift": -3.7, "PBE0-D3(BJ) zero-point energy": -6.7, "heating to 298 K": 2.7}, "PBE0-D3(BJ)_entropy_at_298_K_J_per_mol_K": 143, "ωB97M-V_Gibbs_energy_at_1_bar_kJ_per_mol": {"298 K": 326, "500 K": 297, "700 K": 267}, "D3(BJ)_dispersion's_part_of_PBE0's_value_kJ_per_mol": 8.5}, "the_broken_bond_in_PBE0-D3(BJ)": {"ligand": "Cl", "distances_Å": {"Ge–Cl": 2.145}, "bond_order": 0.83, "relaxed_force_constant_N_per_m": 238, "ligand's_intrinsic_charge_e": -0.31, "ligand's_Bader_charge_e": -0.54, "electronic_energy_to_part_the_unrelaxed_fragments_kJ_per_mol": 378, "their_relaxation_afterwards_kJ_per_mol": {"the rest": -13, "the ligand": 0}}, "ceilings_on_the_rate": {"method": "A rough ceiling, as no path was searched: the equilibrium constant, times the rate at which the two products would rejoin if every collision of hard spheres 5 Å across did so, and at most kT/h. A barrier to rejoining, a change of spin or the need to line up makes the real rate lower, perhaps by powers of ten. It's the forward rate alone, in the high-pressure limit, so a small molecule at a reactor's pressure can be far slower, and a surface far faster. The rates aren't checked against measurements, and an error of 10 kJ/mol changes one 8-fold at 300 °C. The methods share their entropies, whose error can be tenfold too, and isn't in the spread.", "200 °C": {"log10_of_the_rate_per_s": {"ωB97M-V": -23.3, "PBE0-D3(BJ)": -22.2, "r²SCAN-D4": -21.3, "ωB97M(2)": -24.0, "CCSD(T)": -23.7}, "spread_across_methods_in_powers_of_ten": 2.7, "in_ωB97M-V": {"set_by": "the products' parting", "ΔH_kJ_per_mol": 369, "log10_of_the_prefactor_of_exp(−ΔH/RT)_per_s": 17.4}}, "300 °C": {"log10_of_the_rate_per_s": {"ωB97M-V": -16.2, "PBE0-D3(BJ)": -15.3, "r²SCAN-D4": -14.5, "ωB97M(2)": -16.8, "CCSD(T)": -16.6}, "spread_across_methods_in_powers_of_ten": 2.3, "in_ωB97M-V": {"set_by": "the products' parting", "ΔH_kJ_per_mol": 369, "log10_of_the_prefactor_of_exp(−ΔH/RT)_per_s": 17.4}}, "400 °C": {"log10_of_the_rate_per_s": {"ωB97M-V": -11.2, "PBE0-D3(BJ)": -10.5, "r²SCAN-D4": -9.8, "ωB97M(2)": -11.7, "CCSD(T)": -11.5}, "spread_across_methods_in_powers_of_ten": 1.9, "in_ωB97M-V": {"set_by": "the products' parting", "ΔH_kJ_per_mol": 369, "log10_of_the_prefactor_of_exp(−ΔH/RT)_per_s": 17.4}}}, "species": [{"species": "GeCl3(NMe2)", "name": "trichloro(dimethylamino)germane", "formula": "C2H6Cl3GeN", "spin": "singlet", "starts_relaxed": {"by the learned potential": 16, "by DFT, until clearly higher": 1}, "in_PBE0-D3(BJ)": {"bonds_to_the_centre": [{"ligand": "Cl", "count": 1, "distances_Å": {"Ge–Cl": 2.145}, "bond_order": 0.83, "relaxed_force_constant_N_per_m": 238, "ligand's_intrinsic_charge_e": -0.31}, {"ligand": "Cl", "count": 2, "distances_Å": {"Ge–Cl": 2.123}, "bond_order": 0.89, "relaxed_force_constant_N_per_m": 264, "ligand's_intrinsic_charge_e": -0.28}, {"ligand": "NMe2", "count": 1, "distances_Å": {"Ge–N": 1.799}, "bond_order": 0.88, "relaxed_force_constant_N_per_m": 343, "ligand's_intrinsic_charge_e": -0.23}], "angles_degrees": {"Cl–Ge–Cl": [107, 110], "Cl–Ge–N": [109, 114]}, "centre's_charge_e": {"intrinsic": 1.11, "Bader": 2.03}, "dipole_moment_D": 2.66, "highest_filled_level_eV": -7.3, "orbital_gap_eV": 5.75, "zero_point_energy_kJ_per_mol": 228.1, "entropy_at_298_K_J_per_mol_K": 425, "strongest_harmonic_infrared_bands_[cm⁻¹,km/mol]": [[430, 86], [450, 88], [987, 92], [1220, 60], [3000, 117]], "atoms_Å": "Ge 0.000 0.000 0.000; Cl 0.564 -0.898 1.864; Cl -2.095 -0.268 -0.216; Cl 0.441 2.072 0.144; C 2.260 -0.418 -1.549; N 0.841 -0.691 -1.433; C 0.485 -2.045 -1.811; H 2.559 -0.543 -2.594; H 2.874 -1.091 -0.936; H 2.477 0.611 -1.262; H -0.590 -2.199 -1.714; H 0.751 -2.200 -2.860; H 1.004 -2.804 -1.211"}}, {"species": "GeCl2(NMe2)", "name": "dichloro(dimethylamido)germanium", "formula": "C2H6Cl2GeN", "spin": "doublet", "⟨S²⟩_in_ωB97M-V": 0.759, "starts_relaxed": {"by the learned potential": 24, "by DFT, until clearly higher": 1}, "in_PBE0-D3(BJ)": {"bonds_to_the_centre": [{"ligand": "Cl", "count": 2, "distances_Å": {"Ge–Cl": 2.185}, "bond_order": 0.88, "relaxed_force_constant_N_per_m": 195, "ligand's_intrinsic_charge_e": -0.32}, {"ligand": "NMe2", "count": 1, "distances_Å": {"Ge–N": 1.859}, "bond_order": 0.99, "relaxed_force_constant_N_per_m": 204, "ligand's_intrinsic_charge_e": -0.08}], "angles_degrees": {"Cl–Ge–Cl": [107], "Cl–Ge–N": [104]}, "centre's_charge_e": {"intrinsic": 0.72, "Bader": 1.4}, "centre's_intrinsic_spin_population": 0.42, "dipole_moment_D": 4.1, "highest_filled_level_eV": -6.58, "orbital_gap_eV": 2.79, "zero_point_energy_kJ_per_mol": 221.4, "entropy_at_298_K_J_per_mol_K": 403, "strongest_harmonic_infrared_bands_[cm⁻¹,km/mol]": [[369, 59], [395, 91], [1226, 30], [3007, 136], [3060, 33]], "atoms_Å": "Ge 0.000 0.000 0.000; Cl 2.165 -0.210 0.207; Cl -0.381 0.607 -2.063; C -0.193 -2.605 1.147; N -0.622 -1.751 0.066; C -1.949 -2.042 -0.420; H -0.135 -3.636 0.779; H 0.797 -2.314 1.494; H -0.891 -2.593 1.993; H -1.955 -3.052 -0.844; H -2.229 -1.343 -1.208; H -2.703 -2.011 0.376"}}, {"species": "Cl", "name": "chlorine atom", "formula": "Cl", "smiles": "[Cl]", "spin": "doublet", "⟨S²⟩_in_ωB97M-V": 0.752}], "run_times": ["search over shapes, conformers and spins, with the learned potential OrbMol-v2, 2 runs (12 to 13 atoms): 47 to 56 s each on 4 vCPUs (AMD EPYC).", "PBE0-D3(BJ) relaxations and vibrations, in the DFT code (13 atoms): 153 s on 8 vCPUs (AMD EPYC).", "single points in four functionals, with PBE0's charges and bond orders, in the DFT code (13 atoms): 85 s on 8 vCPUs (AMD EPYC).", "PBE0-D3(BJ) relaxations and vibrations, in the DFT code, 2 runs (1 to 12 atoms): 5 to 241 s each on 4 vCPUs (AMD EPYC, Intel Xeon).", "single points in four functionals, with PBE0's charges and bond orders, in the DFT code, 2 runs (1 to 12 atoms): 7 to 111 s each on 4 vCPUs (AMD EPYC, Intel Xeon).", "CCSD(T) in a triple-zeta basis, and MP2 in a quadruple-zeta one, in the DFT code, 2 runs (12 to 13 atoms): 193 to 557 s each on 16 vCPUs (AMD EPYC).", "CCSD(T) in a triple-zeta basis, and MP2 in a quadruple-zeta one, in the DFT code (1 atoms): 4 s on 4 vCPUs (AMD EPYC).", "PBE0-D3(BJ) single points of the two unrelaxed fragments, in the DFT code (12 atoms): 12 s on 4 vCPUs (AMD EPYC)."]}